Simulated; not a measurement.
{"formula": "MnNiPd3", "space_group": "Cmcm", "property": "orbital make-up of the electronic states", "method": {"name": "r²SCAN, with Löwdin's projections of the states", "program": "our DFT code", "known_error": "In our tests on 61 crystals, our DFT code and VASP agreed within 0.05 eV on a centre and 1 point on a share nine times in ten, but another choice of orbitals often changes a share by 10 to 60% of itself, and typically moves a centre by 0.1 eV, or by 0.3 for an early metal's d and 0.7 for a metal's p."}, "notes": ["Our DFT code projects the states on free atoms' orbitals, made orthogonal by Löwdin's method, and our own script averages over energy, so counts and shares are approximate.", "A shell's centre is the mean energy of the middle 80% of its filled states, over all its element's atoms, and its marks are the means around their 10% and 90% points. Its count includes its share of the bonds, so a formally empty shell has one too.", "Energies are from the Fermi level, and states are counted down to −12 eV. A shell may have gaps between its marks, so its centre is a mean and needn't be a level. Weight in a distant band can pull a mark far out, and the centre too.", "Densities of states are of both spins, and are converged to about 5%, except beside narrow peaks and in dips. Those at the Fermi level are averaged over about 0.1 eV, so beside a steep edge they take in its tail.", "The rest of the states lies in shells that aren't named, such as most elements' outer s, or in no orbital, as between the atoms. Most metals' empty p shells aren't projected on, so their neighbours' counts and shares take in part of that weight.", "The remaining notes are on the crystal's structure and ground state.", "r²SCAN can give a metal moments that are too large, or that the real one lacks, and can choose the wrong order."], "values": {"filled_shells": {"Mn 3d": {"electrons_per_atom": 5.5, "centre_eV": -2.86, "lower_mark_eV": -4.7, "upper_mark_eV": -1.0}, "Ni 3d": {"electrons_per_atom": 8.7, "centre_eV": -1.88, "lower_mark_eV": -3.9, "upper_mark_eV": -0.6}, "Pd 4d": {"electrons_per_atom": 9.4, "centre_eV": -2.92, "lower_mark_eV": -4.8, "upper_mark_eV": -0.9}}, "states_at_the_fermi_level_per_eV_per_atom": 0.58, "mean_states_per_eV_per_atom_in_ranges_from_the_fermi_level": {"−1.5 to 0 eV": 1.55, "−0.3 to 0 eV": 0.71, "0 to 0.3 eV": 0.69, "0 to 1.5 eV": 0.42}, "shares_at_the_fermi_level_percent": {"Pd 4d": 39, "Ni 3d": 35, "Mn 3d": 7, "the rest": 20}, "states_at_the_fermi_level_per_eV_per_atom_of_its_element": {"Mn 3d": 0.2, "Ni 3d": 1.01, "Pd 4d": 0.38}}, "structure": {"cell": {"a": 3.895, "b": 18.463, "c": 3.895}, "sites": [["Mn", "4c", 0, 0.1513, 0.25], ["Ni", "4c", 0, 0.3484, 0.25], ["Pd", "4c", 0, 0.5545, 0.25], ["Pd", "4c", 0, 0.7501, 0.25], ["Pd", "4c", 0, 0.9445, 0.25]], "relaxed_in": "r²SCAN", "starting_structure": "a calculated one from the Alexandria database"}, "ground_state": {"method": "r²SCAN", "program": "our DFT code", "energy_above_hull_meV_per_atom": 47, "magnetic_order": "antiferromagnetic"}, "notes_on_the_results": {"notes": ["Within 1.5 eV of the Fermi level the density of states, per eV and atom and averaged over about 0.1 eV, is highest (2.27) at −1.10 eV. Within 1.5 eV of the Fermi level it is lowest (0.25) at +0.90 eV."]}, "run_times": {"this_property": ["Our DFT code, r²SCAN single point with density of states (20 atoms, 243 k-points, 1,156-point k-mesh for the density of states, spin-polarised): 3.5 min on 16 vCPUs (AMD EPYC)."]}}